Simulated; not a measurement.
{"formula": "Co5RuGa6", "space_group": "Cmmm", "property": "relaxed structure and formation energy", "method": {"name": "r²SCAN", "program": "dft", "known_error": "On magnetic metals in our tests, it missed measured formation enthalpies by 0.08 eV per atom and volumes by 2% on average. Its competing phases and elements may have used any of our builds. Put on one zero, their energies agreed within 0.13 meV per atom in nine of ten, but about one magnetic run in fifty ended in another state."}, "notes": ["A learned potential took the relaxation's first steps, and DFT finished it. No distortion of lower symmetry was looked for, except any that an order of spins or orbitals brings, so the crystal may be unstable against one.", "The hull is built from a list of measured and predicted phases of these elements, in the same method. Most of those were relaxed by a learned potential and then loosely by DFT, which in a few left the potential's cell as it was.", "In our tests the cohesive energies of 22 transition metals missed by 0.4 eV per atom on average, and a compound carries its elements' errors in proportion.", "The states at the Fermi level are averaged over about 0.1 eV.", "A label such as Co1 counts that element's sites, in the structure's order.", "The formation energy is relative to ferromagnetic fcc Co (lower in r²SCAN than its usual form), hcp Ru and α-Ga.", "Our list of phases has no other structure of this formula, so none was compared.", "r²SCAN puts the magnetic metals Cr, Fe and Co too low in energy beside many of their compounds, so one that has been made can seem unstable, most of all where that element is among its competing phases. In our tests, the formation energies of CoSb, Co₂P, Zr₂Co, HfCo₂, FeGe, FeSi and Cr₃Si lay about 0.1 to 0.2 eV per atom above measured ones, but those of Pt's alloys with Cr or Fe (CrPt₃, FePt, FePt₃ and Fe₃Pt) lay about as far below.", "r²SCAN can give a metal moments that are too large, or that the real one lacks, and can choose the wrong order."], "caution": "Some of these results are doubtful; see the notes after them.", "structure": {"cell": {"a": 4.06, "b": 12.191, "c": 5.794}, "sites": [["Co", "2a", 0, 0, 0], ["Co", "4i", 0, 0.3326, 0], ["Co", "4j", 0, 0.3312, 0.5], ["Ru", "2d", 0, 0, 0.5], ["Ga", "4l", 0, 0.5, 0.2424], ["Ga", "8n", 0, 0.1691, 0.2477]], "relaxed_in": "r²SCAN", "before_relaxation": {"source": "a calculated one from the Alexandria database", "space_group": "Cmmm", "cell": {"a": 4.109, "b": 12.33, "c": 5.833}, "sites": [["Co", "2a", 0, 0, 0], ["Co", "4i", 0, 0.3321, 0], ["Co", "4j", 0, 0.3314, 0.5], ["Ru", "2d", 0, 0, 0.5], ["Ga", "4l", 0, 0.5, 0.242], ["Ga", "8n", 0, 0.1691, 0.2472]]}}, "values": {"formation_energy_eV_per_atom": -0.211, "energy_above_hull_meV_per_atom": 24, "cohesive_energy_eV_per_atom": 4.13, "band_gap_eV": 0.0, "states_at_fermi_level_per_eV_per_atom": 0.21, "unenhanced_sommerfeld_coefficient_mJ_per_K2_per_mol_of_atoms": 0.49, "density_g_per_cm3": 9.43, "volume_Å3_per_atom": 11.95, "magnetic_order": "antiferromagnetic", "kind_of_order_is_decided_in_this_method": true, "net_moment_μB_per_formula_unit": 0.0, "dimensions_of_bonding": 3, "is_polar": false, "nearest_neighbours_Å": {"Co–Ga": 2.46, "Ru–Ga": 2.52}, "neighbours": {"Co1": "8 Ga (4 at 2.47 and 4 at 2.51 Å), 4 Co at 2.88 Å and 2 Ru at 2.90 Å", "Co2": "8 Ga (2 at 2.46, 2 at 2.48 and 4 at 2.49 Å) and 6 Co (2 at 2.86, 2 at 2.88 and 2 at 2.90 Å)", "Co3": "8 Ga (2 at 2.46, 4 at 2.50 and 2 at 2.54 Å), 4 Co (2 at 2.84 and 2 at 2.90 Å) and 2 Ru at 2.89 Å", "Ru": "8 Ga (4 at 2.52 and 4 at 2.53 Å) and 6 Co (4 at 2.89 and 2 at 2.90 Å)", "Ga1": "6 Co (2 at 2.47, 2 at 2.48 and 2 at 2.54 Å), 2 Ru at 2.52 Å and 5 Ga (1 at 2.81 and 4 at 2.89 Å)", "Ga2": "7 Co at 2.46 to 2.51 Å, 1 Ru at 2.53 Å and 6 Ga at 2.83 to 2.92 Å"}, "lowest_mixture_of_other_formulas": [{"formula": "CoGa", "space_group": "Pm-3m", "share_of_atoms": 0.667, "formation_energy_eV_per_atom": -0.189, "structure_is_from": "the Materials Project"}, {"formula": "RuGa2", "space_group": "Fddd", "share_of_atoms": 0.25, "formation_energy_eV_per_atom": -0.439, "structure_is_from": "the Materials Project"}, {"formula": "Co", "share_of_atoms": 0.083}], "energy_above_that_mixture_meV_per_atom": 24}, "notes_on_the_results": {"notes": ["The relaxed crystal is itself among the listed phases, one from Alexandria.", "In its magnetic order, a distortion strains the crystal by up to 0.4%, which is averaged out in the structure that is given."]}, "run_times": {"relaxation_and_ground_state": ["The learned potential PET-OMat, first guess at the structure, which DFT may not use (12 atoms): 7 s on 4 vCPUs (AMD EPYC).", "r²SCAN single point (12 atoms, 72 k-points, spin-polarised): 9.0 min on 4 vCPUs (Intel Xeon Platinum 8259CL).", "r²SCAN single point, 3 runs (24 atoms, 160 k-points, spin-polarised, light settings): 3.0 to 10 min each on 16 vCPUs (AMD EPYC), summing to 17 min.", "r²SCAN relaxation (12 atoms, 270 k-points, spin-polarised, 5 steps): 15 s on 16 vCPUs (AMD EPYC).", "r²SCAN single point (12 atoms, 320 k-points, light settings): 19 s on 4 vCPUs (AMD EPYC).", "r²SCAN single point, 34 runs (spin-polarised): from 9 s (12 atoms, 384 k-points, light settings) to 1.9 min (24 atoms, 160 k-points, light settings) on 16 vCPUs (AMD EPYC), summing to 23 min.", "r²SCAN single point (12 atoms, 576 k-points, spin-polarised): 28 s on 16 vCPUs (AMD EPYC).", "r²SCAN relaxation, 4 runs (spin-polarised): from 28 s (24 atoms, 140 k-points, 6 steps) to 44 s (12 atoms, 270 k-points, 8 steps) on 16 vCPUs (AMD EPYC), summing to 2.4 min.", "r²SCAN single point with band energies (24 atoms, 288 k-points, bands at 234 k-points, spin-polarised): 2.2 min on 16 vCPUs (AMD EPYC).", "Together these used 13 vCPU-hours."]}}